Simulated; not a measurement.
{"formula": "RbNa3Au2Sb2", "space_group": "Pm", "property": "refractive index and optical absorption", "method": {"name": "r²SCAN+rVV10 by independent particles, moved to HSE06's gap, without excitons, local fields, phonons or spin–orbit coupling", "program": "dft", "known_error": "In our tests on 54 crystals with direct gaps over 1.2 eV, it missed the refractive index measured below the gap by 3% on average, while Abbe numbers were about a quarter too high, and absorption near the edge was often only half the measured."}, "notes": ["If p, d or f levels of Au and Sb form a band edge, spin–orbit coupling mixes them, which can brighten a weak or forbidden transition, though not one that parity forbids, and can shrink the spread between polarisations.", "The remaining notes are on the crystal's structure and ground state.", "Without spin–orbit coupling, a narrow gap in r²SCAN+rVV10 of a compound of Sb, Te, Hg or Tl can be too wide as well as too narrow."], "caution": "Some of these results are doubtful; see the notes after them.", "values": {"refractive_index_at_long_wavelengths": 3.27, "electronic_permittivity": 10.9, "refractive_index_at_589_nm": 3.8, "refractive_index_at_589_nm_by_polarisation": {"along b": 2.83, "at 34° from a": 3.17, "at 48° from c": 5.41}, "birefringence_at_long_wavelengths": 1.203, "birefringence_at_589_nm": 2.574, "abbe_number": null, "onset_of_direct_absorption_at_1_per_μm_eV": 1.23, "onset_above_band_gap_eV": 0.46, "onset_of_direct_absorption_at_10_per_μm_eV": 1.54, "direct_absorption_at_589_nm_per_μm": 19, "efficiency_of_an_ideal_solar_cell_0.5_μm_thick_by_direct_absorption_percent": 17.3}, "structure": {"cell": {"a": 5.839, "b": 5.943, "c": 6.722, "beta": 104.24}, "sites": [["Rb", "1a", 0, 0, 0], ["Na", "1a", 0.3725, 0, 0.6655], ["Na", "1b", 0.0881, 0.5, 0.3214], ["Na", "1b", 0.7158, 0.5, 0.6348], ["Au", "2c", 0.5539, 0.2565, 0.1675], ["Sb", "1a", 0.8099, 0, 0.4642], ["Sb", "1b", 0.29, 0.5, 0.8593]], "relaxed_in": "r²SCAN+rVV10", "starting_structure": "a calculated one from the Open Quantum Materials Database"}, "ground_state": {"method": "r²SCAN+rVV10", "program": "dft", "energy_above_hull_meV_per_atom": 39, "magnetic_order": "none"}, "notes_on_the_results": {"notes": ["Every transition is moved up by 0.24 eV, which makes the least direct gap 1.16 eV, as in HSE06. The band gap in HSE06 is 0.77 eV, and without phonons nothing is absorbed between the two.", "The transition across r²SCAN+rVV10's least direct gap, at Γ, is weak: its Kane energy 2|p|²/m is 0.29 eV, as a mean over polarisations. The first transition at that point whose mean Kane energy is 1 eV or more lies 0.14 eV higher.", "Some polarisation reaches 1 per μm at 1.21 eV, and at 1.48 eV all of them do, a spread of 0.26 eV. The first polarisation lies along b and the last at 25° from a, 90° apart.", "Up to 8 eV, the mean ε₂, smoothed by 0.1 eV, has peaks of 9.9 at 1.7 eV and 15 at 2.6 eV.", "Light of 589 nm lies above the direct gap, so the index there is the real part of a complex one, which we haven't tested and which can change fast with the wavelength. The mean index doesn't rise from 656 nm to 486, where it is 3.61 and 3.61, so it has no Abbe number.", "The mean indices, the absorption, its onsets and the efficiency are from n and k averaged over the three principal polarisations, whose permittivities are the eigenvalues of the complex tensor. The electronic permittivity is the mean of those eigenvalues in the static limit, and so needn't be the mean index squared. At 589 nm the three polarisations have indices of 2.83, 3.17 and 5.40, and coefficients 4πk/λ of 40, 5.2 and 12 per μm. The onsets that are given for single polarisations are for linear ones, which needn't be these. Where the polarisations differ much, a real film or powder can be far from their mean, depending on its grains' size and orientation.", "Sunlight (AM1.5G) offers 56.5 mA/cm² above the band gap of 0.77 eV, of which a film 500 nm thick on a mirror, with no reflection at its front, absorbs 39.3 by direct transitions. With only the radiative loss of a perfect absorber with that gap, a film's efficiency would be 17.3%. With so indirect a gap a real film also absorbs with a phonon's help, as silicon does, and could be far more efficient.", "Spin–orbit coupling, which is left out, narrows the least direct gap by 0.10 eV, and may move the onsets by as much.", "The onsets share the error of HSE06's gap. In our tests on 27 semiconductors to which it gave under 1 eV, HSE06 missed the measured gap by 0.2 eV on average."]}, "run_times": {"this_property": ["HSE06 single point with band energies (8 atoms, 60 k-points, bands at 8 k-points): 34 s on 16 vCPUs (Intel Xeon).", "r²SCAN+rVV10 single point with independent-particle optics (8 atoms, 150 k-points, 75-point k-mesh for the optics, 93 bands, k·p interpolation between the k-points): 98 s on 4 vCPUs (Intel Xeon).", "r²SCAN+rVV10 single point with independent-particle optics (8 atoms, 150 k-points, 1 k-point for the optics, 13 empty bands): 72 s on 4 vCPUs (Intel Xeon).", "Together these used 20 vCPU-minutes."]}}